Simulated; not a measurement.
{"formula": "Ac2ZnCrO6", "space_group": "P4/mmm", "property": "orbital make-up of the electronic states", "method": {"name": "r²SCAN+U (U = 1 eV on Cr), with Löwdin's projections of the states", "program": "our DFT code", "known_error": "In our tests on eleven compounds of Cr to Ni, VASP's U, which acts on other orbitals than our DFT code's, gave the d states 1 to 9 points more of the valence edge, in one made the lowest empty state another band's, and moved the d states' centre up by up to 0.4 eV and the anion's p down by up to 0.6 in the five where those were compared, while another choice of orbitals often changes a share by 10 to 60% of itself."}, "notes": ["Our DFT code projects the states on free atoms' orbitals, made orthogonal by Löwdin's method, and our own script averages over energy, so counts and shares are approximate.", "A shell's centre is the mean energy of the middle 80% of its filled states, over all its element's atoms, and its marks are the means around their 10% and 90% points. Its count includes its share of the bonds, so a formally empty shell has one too.", "What a shell has below the lowest energy that is counted, as in the 2s bands of N, O and F, is left out, so its count can be short.", "In our tests against measurement (in arXiv:1505.05245 and arXiv:2007.11150), r²SCAN put the d states of Zn and Cd 1.6 to 3.2 eV too high.", "Energies are from the valence-band top, and states are counted down to −12 eV, or −17 for Zn 3d. A shell may have gaps between its marks, so its centre is a mean and needn't be a level. Weight in a distant band can pull a mark far out, and the centre too.", "The U lowers the filled states of the shell that it acts on and raises the empty ones, so these figures depend on its size.", "The shares of the highest filled and the lowest empty state are means over any states that are degenerate with them. Those within 0.3 eV can differ, since a flatter band nearby can outweigh that state.", "The rest of the states lies in shells that aren't named, such as most elements' outer s, or in no orbital, as between the atoms. Most metals' empty p shells aren't projected on, so their neighbours' counts and shares take in part of that weight.", "The d shell of Ac is wide enough to take in part of the neighbours' states, so its weight in the filled states can be too high.", "The f shell of Ac is empty in the free atom, so its count is mixed in from other states, and its weight in the filled states depends much on the projection.", "The values leave out spin–orbit coupling.", "The remaining notes are on the crystal's structure and ground state.", "r²SCAN+U can choose the wrong magnetic order, or give one to a crystal that really has none."], "caution": "The crystal's structure or ground state is in some doubt; see the notes after the results.", "values": {"filled_shells": {"Zn 3d": {"electrons_per_atom": 9.9, "centre_eV": -4.9, "lower_mark_eV": -6.0, "upper_mark_eV": -2.3}, "Cr 3d": {"electrons_per_atom": 3.9, "centre_eV": -3.57, "lower_mark_eV": -5.7, "upper_mark_eV": -0.7}, "Ac 6d": {"electrons_per_atom": 1.0, "centre_eV": -3.55, "lower_mark_eV": -5.6, "upper_mark_eV": -1.6}, "Ac 5f": {"electrons_per_atom": 0.4, "centre_eV": -3.19, "lower_mark_eV": -5.8, "upper_mark_eV": -1.4}, "O 2p": {"electrons_per_atom": 4.9, "centre_eV": -3.07, "lower_mark_eV": -5.6, "upper_mark_eV": -1.2}}, "shares_within_0.3_eV_of_the_valence_band_top_percent": {"O 2p": 69, "Zn 3d": 24, "Cr 3d": 2, "Ac 5f": 1, "the rest": 5}, "shares_within_0.3_eV_of_the_conduction_band_bottom_percent": {"Cr 3d": 68, "O 2p": 23, "Ac 6d": 5, "Ac 5f": 1, "the rest": 3}, "shares_of_the_highest_filled_state_percent": {"O 2p": 70, "Zn 3d": 25, "Ac 5f": 1, "the rest": 4}, "shares_of_the_lowest_empty_state_percent": {"Cr 3d": 69, "O 2p": 18, "Ac 6d": 6, "Ac 5f": 1, "Zn 3d": 1, "the rest": 4}}, "structure": {"cell": {"a": 5.593, "c": 3.964}, "sites": [["Zn", "1a", 0, 0, 0], ["Cr", "1c", 0.5, 0.5, 0], ["Ac", "2e", 0, 0.5, 0.5], ["O", "1b", 0, 0, 0.5], ["O", "1d", 0.5, 0.5, 0.5], ["O", "4j", 0.2634, 0.2634, 0]], "relaxed_in": "r²SCAN+U (U = 1 eV on Cr)", "starting_structure": "a calculated one from the Alexandria database"}, "ground_state": {"method": "r²SCAN+U", "program": "our DFT code", "energy_above_hull_meV_per_atom": 21, "magnetic_order": "antiferromagnetic"}, "notes_on_the_results": {"notes": ["The remaining notes are on the crystal's structure and ground state.", "The electrons with a U may settle in several states, and this is the lowest that a search found in this cell.", "In our tests on oxides of tetravalent or pentavalent Cr, so narrow a gap in r²SCAN with a U was typically a quarter of HSE06's. So it may be several times too narrow, though the only one that we could set against measurement was too wide."]}, "run_times": {"this_property": ["Our DFT code, r²SCAN+U single point with density of states (20 atoms, 144 k-points, 700-point k-mesh for the density of states, spin-polarised): 67 s on 16 vCPUs (Intel Xeon)."]}}